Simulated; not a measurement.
{"material": "amorphous Ga₂₄Se₇₆", "nominal_atomic_percent": {"Ga": 24.0, "Se": 76.0}, "how_its_cells_were_made": "A learned potential (a NEP) cooled 6 melts of about 100 atoms (starting temperature 1200 K) at 0.7 K/ps, under 0.3 GPa, and another, PET-MAD, annealed them. VASP, in r²SCAN+rVV10 without spin, then relaxed each glass's atoms and volume at 0 K. The melts were cooled under a load, which was chosen to bring six trial glasses near their measured densities. So fast a quench leaves more disorder than a real glass has, and the composition may really crystallise or unmix.", "cell": "Number 3 of 6. One cell's values scatter about the glass's.", "atoms_in_the_cell": {"Ga": 24, "Se": 76}, "structure": {"method": "A learned potential's quench, last relaxed in r²SCAN+rVV10 by our DFT code.", "cubic_cell_side_angstrom": 14.19, "positions_angstrom": {"Ga": [[8.55, 11.91, 11.54], [0.84, 11.05, 7.08], [8.83, 2.8, 4.91], [0.83, 8.55, 0.39], [4.41, 9.66, 13.69], [11.47, 5.65, 5.15], [9.2, 1.73, 1.47], [3.1, 6.63, 4.62], [3.08, 13.23, 4.51], [2.83, 10.1, 4.87], [6.02, 1.88, 7.07], [13.75, 0.27, 7.85], [9.17, 5.14, 2.26], [12.18, 2.72, 3.41], [5.31, 4.06, 4.57], [9.94, 12.37, 0.04], [5.03, 11.92, 2.52], [7.94, 11.8, 8.55], [9.43, 10.81, 5.37], [11.51, 12.5, 10.33], [10.75, 0.08, 6.97], [2.41, 8.79, 11.51], [13.41, 12.05, 13.89], [12.7, 0.74, 0.71]], "Se": [[12.74, 14.01, 5.75], [10.26, 13.62, 12.17], [4.33, 9.22, 10.14], [5.92, 9.29, 11.87], [1.57, 1.85, 10.29], [11.55, 4.56, 1.79], [6.84, 4.58, 9.89], [13.33, 4.98, 12.41], [4.98, 1.3, 14.08], [0.81, 7.66, 10.18], [11.47, 10.18, 4.27], [2.67, 5.02, 10.75], [12.5, 4.28, 9.1], [5.57, 9.87, 1.49], [8.61, 10.58, 13.51], [3.42, 13.58, 2.16], [2.59, 11.13, 12.71], [6.44, 2.29, 12.51], [13.73, 11.54, 10.47], [0.25, 4.04, 0.03], [2.47, 6.49, 8.91], [6.38, 5.63, 7.86], [11.84, 12.64, 1.52], [10.22, 7.47, 10.13], [8.45, 10.87, 3.12], [11.67, 0.41, 9.21], [6.59, 4.52, 13.28], [1.04, 11.75, 4.69], [4.74, 4.1, 6.98], [9.08, 5.18, 4.73], [9.76, 2.43, 7.13], [5.29, 7.33, 5.35], [6.77, 9.92, 7.7], [13.46, 8.34, 12.73], [4.47, 0.21, 7.67], [1.05, 4.05, 4.62], [8.03, 13.89, 0.79], [3.19, 4.48, 3.4], [1.32, 10.98, 0.54], [2.82, 8.46, 3.02], [5.56, 5.82, 11.51], [1.08, 12.78, 8.8], [10.96, 2.27, 0.0], [6.78, 12.9, 10.3], [8.63, 7.26, 1.28], [14.0, 1.52, 2.54], [2.47, 9.27, 7.06], [2.55, 3.8, 13.78], [7.92, 1.84, 8.53], [6.56, 1.94, 4.68], [2.91, 7.63, 13.6], [12.82, 8.92, 5.75], [10.18, 1.26, 3.63], [9.04, 7.14, 12.07], [2.93, 0.89, 6.0], [0.48, 7.82, 2.65], [10.47, 7.33, 14.03], [6.11, 6.07, 3.52], [10.34, 5.35, 8.99], [0.6, 2.42, 8.2], [13.92, 14.16, 13.0], [12.52, 3.57, 5.62], [12.91, 10.17, 7.77], [2.79, 1.46, 13.34], [4.83, 11.53, 4.95], [3.59, 2.96, 10.04], [11.58, 7.18, 6.99], [11.98, 6.65, 3.04], [7.38, 12.94, 2.95], [8.64, 8.95, 6.63], [7.59, 3.46, 1.65], [8.78, 12.93, 6.49], [9.89, 10.82, 9.72], [1.15, 6.06, 5.89], [12.34, 3.2, 11.14], [12.25, 10.36, 12.56]]}}, "density": {"method": "The volume that VASP's r²SCAN+rVV10 gave after the learned potential's quench.", "known_error": "It was about 4% under the measured density in 32 chalcogenide glasses and films.", "g_per_cm3": 4.46}, "thermal_conductivity": {"method": "Calculated by the harmonic theory of Allen and Feldman, in r²SCAN+rVV10 without spin, by our plane-wave PAW DFT code. That relaxed the cell's atoms again at its volume, to 0.003 eV/Å, and found its force constants by perturbation theory, at 420 eV and Γ. They were interpolated to 4×4×4 wavevectors. The long-ranged forces of the Born charges are left out in this cell, where the filled and empty levels at that k-point, which may be a defect's, lie within 0.5 eV, and the levels there are smeared by 0.05 eV. A mode's diffusivity sums its couplings to the others by the heat flux, and we gave that sum's delta function a Gaussian's standard deviation of 0.4 meV, which is four spacings of the lower half of the modes. The modes have Bose–Einstein statistics, and the structure is frozen at every temperature. Anharmonicity, the long free paths of sound waves, any electrons' heat and a film's interfaces are left out.", "known_error": "It usually reads low, and it failed its check on changes. For about 35 chalcogenide glasses and films at room temperature, it gave a median of about 0.75 of the measured value, and 0.6 to 1.15 for eight in ten. Most bulk selenides read about 0.7, as did Ge₂Sb₂Te₅, the best-measured film, while one laboratory's films and two Te-rich glasses mostly read high. It followed the changes among bulk Ge–Ga–Se glasses, but among like tellurides it did worse than assuming none. Other temperatures are unchecked, and many such glasses soften or crystallise below 600 K.", "at_300_k_w_per_m_k": 0.153, "along_x_y_and_z_at_300_k_w_per_m_k": [0.148, 0.147, 0.164], "by_temperature_w_per_m_k": {"100 K": 0.137, "150 K": 0.146, "200 K": 0.15, "250 K": 0.152, "300 K": 0.153, "400 K": 0.154, "500 K": 0.155, "600 K": 0.155}}, "run_times": ["r²SCAN+rVV10 relaxation, perturbation theory and Allen–Feldman sums in our DFT code (100 atoms): 3,622 s on 16 vCPUs (AMD EPYC)."]}